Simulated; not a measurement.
{"formula": "RbMgFeF6", "space_group": "Imma", "property": "effective masses", "method": {"name": "r²SCAN+U without spin–orbit coupling or phonons, as the bare bands' conductivity masses, averaged over each edge's carriers at 300 K", "program": "The DFT code and BoltzTraP2 26.3.1"}, "notes": ["A carrier's mass is the harmonic mean over directions.", "The distance to the next band is the least at one k-point, among the states within 0.1 eV of the edge.", "The moments are held in their order, which a real crystal may have lost at 300 K. Another order, even of nearly the same energy, can halve or double a heavy mass.", "Values are capped at 50 mₑ. A heavier mass is only rough, and the interpolation's noise can make it far too light.", "These masses can depend strongly on the U, and with the same U two codes differed by a quarter in one of our tests. Real carriers in such a crystal may hop as small polarons, which are left out.", "Coordinates of k are in the reciprocal axes of the conventional cell.", "The remaining notes are on the crystal's structure and ground state.", "In our tests on five chlorides and bromides, the gap in r²SCAN with a U was up to 1.5 eV too narrow. We have tested no fluoride, whose gap may be several eV too narrow.", "r²SCAN+U can choose the wrong magnetic order, or give one to a crystal that really has none."], "caution": "Some of these results are doubtful; see the notes after them.", "structure": {"cell": {"a": 7.189, "b": 7.351, "c": 10.316}, "sites": [["Rb", "4e", 0, 0.25, 0.5983], ["Mg", "4c", 0.25, 0.25, 0.25], ["Fe", "4a", 0, 0, 0], ["F", "4e", 0, 0.25, 0.3184], ["F", "4e", 0, 0.25, 0.9327], ["F", "16j", 0.1933, 0.0549, 0.1218]], "relaxed_in": "r²SCAN+U (U = 2.5 eV on Fe)", "starting_structure": "a guess, made by putting other elements into a known structure and scaling its cell"}, "values": {"electron_mass_mₑ": "over 50", "electron_masses_by_direction_mₑ": {"along b": "over 50", "along c": "over 50", "along a": "over 50"}, "electron_density_of_states_mass_mₑ": 40, "effective_density_of_conduction_states_at_300_K_per_cm3": 6.3e+21, "conduction_bottom_at": "zone-boundary point k = (0, 0.5, 0.5)", "distance_to_the_next_conduction_band_of_its_spin_eV": 0.03, "hole_mass_mₑ": 30, "hole_masses_by_direction_mₑ": {"along a": 11, "along c": "over 50", "along b": "over 50"}, "hole_density_of_states_mass_mₑ": 22, "effective_density_of_valence_states_at_300_K_per_cm3": 2.5e+21, "valence_top_at": "zone-boundary point k = (0.5, 0.5, 0)", "distance_to_the_next_valence_band_of_its_spin_eV": 0.4}, "ground_state": {"method": "r²SCAN+U", "program": "dft", "energy_above_hull_meV_per_atom": 4, "magnetic_order": "antiferromagnetic"}, "notes_on_the_results": {"notes": ["The conduction band comes within 0.02 eV of its bottom at the zone-boundary point k = (0.5, 0.5, 0) too.", "Electrons, whose edge lies at the zone-boundary point k = (0, 0.5, 0.5): 150 mₑ along b, 4600 along c and 5300 along a, with a harmonic mean of 410. Their band comes within 0.02 eV of that edge at the zone-boundary point k = (0.5, 0.5, 0), where the gap counts as direct. Their density-of-states mass, with all bands and valleys, is 39.7 mₑ. At the edge's own wavevector, the next band of its spin lies 0.04 eV higher. Among the states within 0.1 eV of the edge, that vertical distance falls to about 0.03 eV.", "Holes, whose edge lies at the zone-boundary point k = (0.5, 0.5, 0): 11.4 mₑ along a, 110 along c and 540 along b, with a harmonic mean of 30.3. Their density-of-states mass, with all bands and valleys, is 21.6 mₑ. At the edge's own wavevector, the next band of its spin lies 0.49 eV lower. Among the states within 0.1 eV of the edge, that vertical distance falls to about 0.40 eV."], "on_the_method": {"known_error": "We have no test on magnets or on bands as narrow as its electrons' and holes', whose masses depend strongly on the functional and the U, and whose real carriers often hop as small polarons."}}, "run_times": {"this_property": ["r²SCAN+U single point with band energies, 4 runs (18 atoms, 144 k-points, spin-polarised): from 22 s (bands at 57 k-points) to 2.0 min (bands at 320 k-points) on 16 vCPUs (Intel Xeon), summing to 5.1 min.", "BoltzTraP2, band interpolation and Boltzmann transport (18 atoms, 10 bands, 192 irreducible k-points): 6 s on 4 vCPUs (Intel Xeon).", "Together these used 81 vCPU-minutes."]}}